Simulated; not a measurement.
{"series": "CH2CHC(O)CHCHCHC* → CH2CHC(O)CHCCHC* + H*, on the clean faces of conductors", "what_changes": "the face", "about": "These values are gathered from the members' own records, and the series may have further members that aren't given here. A pair of members is compared in the methods that have both. The methods disagree on it if two put it in opposite orders, each by more than any stated margin, and it's otherwise too close to tell if one is within that margin. Signs are counted likewise. A percentage is null where the mean size is within the margin. Agreement between methods doesn't show that they're right.", "quantities": [{"quantity": "the reaction's energy, in eV", "methods_and_checks": ["Plane-wave PAW DFT. rev-vdW-DF2 made the structures and vibrations, from starts that learned potentials proposed, and r²SCAN+rVV10, optB88-vdW and RPBE are single points on those structures. optB88-vdW is close kin to rev-vdW-DF2, so their agreement shows little, and RPBE has no dispersion, so it binds large fragments too weakly. A star marks what is adsorbed. Each fragment is alone in its cell on a clean face, where a film that grows is crowded and rough. Energies are electronic, with no zero-point energy unless they say so. Against 9 binding energies of H, O and small molecules on Ru, Rh and Ir, derived from measurements, the mean absolute error was 0.33 eV (29% of the mean size) in rev-vdW-DF2, 0.49 (43%) in r²SCAN+rVV10, 0.33 (29%) in optB88-vdW and 0.29 (25%) in RPBE. In rev-vdW-DF2, all of them were too strong. RPBE's error is mostly that of NH₃ and two alkanes, which it binds too weakly or not at all. In rev-vdW-DF2, 7 differences between them of over 0.2 eV (0.61 on average) were 25% off, and 100% had the right sign. So rev-vdW-DF2 missed our pass mark (0.2 eV and 25%, with differences under 50% off and 85% right in sign). Trends between faces are barely tested. No measured case had a halogen, a precursor or a large ligand, or was on Mo or a compound."], "members": [{"member": "Ni(111)", "rev-vdW-DF2": 0.18, "r²SCAN+rVV10": 0.21, "optB88-vdW": 0.25, "RPBE": 0.25}, {"member": "Rh(111)", "rev-vdW-DF2": 0.07, "r²SCAN+rVV10": -0.02, "optB88-vdW": 0.16, "RPBE": 0.13}], "agreement": {"margin": 0.05, "all methods but RPBE": {"on_each_member's_sign": {"agree": 1, "disagree": 0, "too_close_to_tell": 1}, "on_each_pair's_order": {"agree": 1, "disagree": 0}}, "all methods": {"on_each_member's_sign": {"agree": 1, "disagree": 0, "too_close_to_tell": 1}, "on_each_pair's_order": {"agree": 1, "disagree": 0}}, "r²SCAN+rVV10 against rev-vdW-DF2": {"on_each_member's_sign": {"agree": 1, "disagree": 0, "too_close_to_tell": 1}, "on_each_pair's_order": {"agree": 1, "disagree": 0}, "mean_difference": -0.03, "mean_absolute_difference_as_percent_of_the_mean_size": 48.0, "mean_absolute_difference_in_changes_between_members_as_percent_of_their_mean_size": 109.1}, "optB88-vdW against rev-vdW-DF2": {"on_each_member's_sign": {"agree": 2, "disagree": 0}, "on_each_pair's_order": {"agree": 1, "disagree": 0}, "mean_difference": 0.08, "mean_absolute_difference_as_percent_of_the_mean_size": 64.0, "mean_absolute_difference_in_changes_between_members_as_percent_of_their_mean_size": 18.2}, "RPBE against rev-vdW-DF2": {"on_each_member's_sign": {"agree": 2, "disagree": 0}, "on_each_pair's_order": {"agree": 1, "disagree": 0}, "mean_difference": 0.065, "mean_absolute_difference_as_percent_of_the_mean_size": 52.0, "mean_absolute_difference_in_changes_between_members_as_percent_of_their_mean_size": 9.1}}}, {"quantity": "the barrier, as the rise from the reactants to the highest of them, the top and the products, in eV", "methods_and_checks": ["Plane-wave PAW DFT. rev-vdW-DF2 made the structures and vibrations, from starts that learned potentials proposed, and r²SCAN+rVV10, optB88-vdW and RPBE are single points on those structures. optB88-vdW is close kin to rev-vdW-DF2, so their agreement shows little, and RPBE has no dispersion, so it binds large fragments too weakly. A star marks what is adsorbed. Each fragment is alone in its cell on a clean face, where a film that grows is crowded and rough. Energies are electronic, with no zero-point energy unless they say so. Against 15 barriers of small molecules on Ru, Rh, Ir and NiAl, derived from measurements (three are those of functionals that match molecular beams, one of them RPBE), the mean absolute error was 0.41 eV (46% of the mean size) in rev-vdW-DF2, 0.50 (55%) in r²SCAN+rVV10, 0.35 (39%) in optB88-vdW and 0.16 (18%) in RPBE. On average rev-vdW-DF2 put the 7 from the gas 0.56 eV (77%) too low, the 5 splittings on the surface 0.29 eV (31%) too low and the 3 recombinations 0.28 eV (22%) too high. In rev-vdW-DF2, 29 differences between them of over 0.2 eV (0.87 on average) were 58% off, and 86% had the right sign. So rev-vdW-DF2 missed our pass mark (0.2 eV and 25%, with differences under 50% off and 85% right in sign). RPBE met it. Trends between faces are barely tested. No measured case had a halogen, a precursor or a large ligand, or was on Mo or a silicide."], "members": [{"member": "Ni(111)", "rev-vdW-DF2": 0.78, "r²SCAN+rVV10": 0.82, "optB88-vdW": 0.87, "RPBE": 0.87}, {"member": "Rh(111)", "rev-vdW-DF2": 0.61, "r²SCAN+rVV10": 0.58, "optB88-vdW": 0.71, "RPBE": 0.68}], "agreement": {"margin": 0.05, "all methods but RPBE": {"on_each_member's_sign": {"agree": 2, "disagree": 0}, "on_each_pair's_order": {"agree": 1, "disagree": 0}}, "all methods": {"on_each_member's_sign": {"agree": 2, "disagree": 0}, "on_each_pair's_order": {"agree": 1, "disagree": 0}}, "r²SCAN+rVV10 against rev-vdW-DF2": {"on_each_member's_sign": {"agree": 2, "disagree": 0}, "on_each_pair's_order": {"agree": 1, "disagree": 0}, "mean_difference": 0.005, "mean_absolute_difference_as_percent_of_the_mean_size": 5.0, "mean_absolute_difference_in_changes_between_members_as_percent_of_their_mean_size": 41.2}, "optB88-vdW against rev-vdW-DF2": {"on_each_member's_sign": {"agree": 2, "disagree": 0}, "on_each_pair's_order": {"agree": 1, "disagree": 0}, "mean_difference": 0.095, "mean_absolute_difference_as_percent_of_the_mean_size": 13.7, "mean_absolute_difference_in_changes_between_members_as_percent_of_their_mean_size": 5.9}, "RPBE against rev-vdW-DF2": {"on_each_member's_sign": {"agree": 2, "disagree": 0}, "on_each_pair's_order": {"agree": 1, "disagree": 0}, "mean_difference": 0.08, "mean_absolute_difference_as_percent_of_the_mean_size": 11.5, "mean_absolute_difference_in_changes_between_members_as_percent_of_their_mean_size": 11.8}}}]}